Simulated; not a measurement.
{"formula": "TlAg2TcCl8", "space_group": "P-1", "property": "electric field gradients and quadrupole couplings", "method": {"name": "r²SCAN+rVV10", "program": "dft", "known_error": "In our tests on 74 crystals, none a known magnet or with a U, 83 quadrupole couplings lay typically 10% from the measured ones, but small ones can be far off, and in four salts with nearly degenerate d orbitals Fe's Mössbauer splittings were mostly 1.6 to 3 times too large."}, "notes": ["The gradients are for atoms at rest. Vzz is the tensor's principal value of largest size. A coupling is the size of eQVzz/h, for the isotope's tabulated quadrupole moment Q (Stone, IAEA, INDC(NDS)-0833, 2021). A site's number counts its element's sites in the structure's order.", "Spin–orbit coupling is left out, which can move the gradients at and beside Tl. In our tests it moved some heavy elements' by next to nothing, and Bi's in Bi₂Se₃ by over half.", "We haven't compared a gradient at Tl with measurement, so the known error doesn't cover it.", "The gradients are those of the magnetic state, whose order, uneven filling of the orbitals or slight distortion can give a site a gradient or an asymmetry that the structure's symmetry forbids. Where it makes a site's atoms differ, the largest is given. An NQR line leaves out the hyperfine field of that order, which would split it.", "The remaining notes are on the crystal's structure and ground state.", "Without a U, the gap in r²SCAN+rVV10 of a compound with moments on an open d shell can be several times too narrow.", "r²SCAN+rVV10 can choose the wrong magnetic order, or give one to a crystal that really has none."], "caution": "Some of these results are doubtful; see the notes after them.", "values": {"sites": {"Tl": {"Vzz_1e21_V_per_m2": 21.1, "asymmetry": 0.91}, "Ag": {"Vzz_1e21_V_per_m2": -5.43, "asymmetry": 0.27}, "Tc": {"Vzz_1e21_V_per_m2": 3.25, "asymmetry": 0.2, "isotope": "99Tc", "quadrupole_coupling_size_MHz": 10.1, "highest_NQR_line_MHz": 1.68}, "Cl1": {"Vzz_1e21_V_per_m2": 11.0, "asymmetry": 0.3, "Vzz_axis": "towards a neighbouring Tc", "isotope": "35Cl", "quadrupole_coupling_size_MHz": 21.8, "highest_NQR_line_MHz": 11.1}, "Cl2": {"Vzz_1e21_V_per_m2": 11.8, "asymmetry": 0.92, "Vzz_axis": "towards a neighbouring Tc", "isotope": "35Cl", "quadrupole_coupling_size_MHz": 23.4, "highest_NQR_line_MHz": 13.2}, "Cl3": {"Vzz_1e21_V_per_m2": 12.3, "asymmetry": 0.54, "Vzz_axis": "towards a neighbouring Tc", "isotope": "35Cl", "quadrupole_coupling_size_MHz": 24.2, "highest_NQR_line_MHz": 12.7}, "Cl4": {"Vzz_1e21_V_per_m2": 10.1, "asymmetry": 0.71, "Vzz_axis": "at 70° to its shortest bond (to Ag)", "isotope": "35Cl", "quadrupole_coupling_size_MHz": 20.0, "highest_NQR_line_MHz": 10.8}}}, "structure": {"cell": {"a": 6.454, "b": 6.109, "c": 8.106, "alpha": 67.64, "beta": 88.03, "gamma": 78.59}, "sites": [["Tl", "1a", 0, 0, 0], ["Ag", "2i", 0.4747, 0.2418, 0.2171], ["Tc", "1b", 0, 0, 0.5], ["Cl", "2i", 0.0485, 0.2893, 0.2149], ["Cl", "2i", 0.1331, 0.2176, 0.642], ["Cl", "2i", 0.3442, 0.7845, 0.4977], ["Cl", "2i", 0.4026, 0.734, 0.0868]], "relaxed_in": "r²SCAN+rVV10", "starting_structure": "a calculated one from the Alexandria database"}, "ground_state": {"method": "r²SCAN+rVV10", "program": "dft", "energy_above_hull_meV_per_atom": 60, "magnetic_order": "antiferromagnetic"}, "notes_on_the_results": {"notes": ["By Löwdin's projections, Cl1's p orbital along the axis of Vzz holds 1.66 electrons, and the two across it 1.85 each on average; Cl2's p orbital along the axis of Vzz holds 1.64 electrons, and the two across it 1.85 each on average; Cl3's p orbital along the axis of Vzz holds 1.65 electrons, and the two across it 1.87 each on average. These counts move charge from anions to cations, so they compare only between sites with like neighbours, and to about 0.03 electron. In our tests such counts followed large changes of a gradient, but not always those of about 10%.", "Where the asymmetry is near 1, Vzz's sign and axis say little.", "The remaining notes are on the crystal's structure and ground state.", "The crystal's relaxation moved far from the starting structure."]}, "run_times": {"this_property": ["r²SCAN+rVV10 single point with electric field gradients (24 atoms, 168 k-points, spin-polarised): 2.5 min on 16 vCPUs (Intel Xeon).", "r²SCAN+rVV10 single point (24 atoms, 168 k-points, spin-polarised): 3.9 min on 16 vCPUs (Intel Xeon).", "Together these used 1.7 vCPU-hours."]}}